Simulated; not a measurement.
{"property": "capture of carriers at a defect's level", "host": "silicon", "formula": "Si", "space_group": "Fd-3m", "defect": "Bi on a site of Si next to Se on a site of Si", "symbol": "Bi_Si–Se_Si", "level": "(+1/0)", "series": ["Capture at the levels of Bi_Si–Se_Si in silicon", "Capture at the (+1/0) level of Bi_Si in silicon, alone and with a neighbouring defect", "Capture at the (+1/0) level of Se_Si in silicon, alone and with a neighbouring defect"], "method": "Every value is calculated by DFT, and not measured, in our plane-wave PAW DFT code. Each is under its method's name: the screened hybrid HSE06; DD-r²SCAN, which is r²SCAN with a share of 1/ε∞ = 0.089 of unscreened exact exchange; the middle-range hybrid HISS; or plain r²SCAN, whose gap is too narrow. The cell has 216 sites, on r²SCAN's lattice, with a shifted 2×2×2 k-mesh and smooth cutoffs centred on 300 eV (HSE06 and HISS) and 450 eV (DD-r²SCAN and r²SCAN). Each charge's start came from a search of many sites, shapes and spins in r²SCAN and HSE06, on an earlier build. HSE06 relaxed those starts. To find two states that a downhill path joins, one charge's structure is then given the other charge and relaxed. Each method relaxed both states at those spins, and followed each along the line through the minima, with closed shells kept unpolarised. Lower electronic states were searched for at both minima's structures, and not at the other points. The points take a looser SCF tolerance than the default, which moved a test's energy by under 0.2 meV. Where the carrier leaves its orbital on the defect, the difference of the two curves is extended as a straight line. Levels have Kumagai and Oba's correction (Phys. Rev. B 89, 195205), and count from that method's own band edges. Cross-sections follow Alkauskas, Yan and Van de Walle (Phys. Rev. B 90, 075202), on each method's anharmonic curves. All take HSE06's electron–phonon coupling with the bands within 26 meV of the edge, uncorrected for the cell's charge, and a point charge's Sommerfeld factor at HSE06's harmonic mean mass. That analysis is by our own code. There is no spin–orbit coupling, dispersion term, vibrational entropy or narrowing of the gap by vibrations.", "lab_check": {"result": "This kind missed most of the marks that were set before it was compared with measurements. Only its levels passed. The figures are HSE06's, mostly for Si, Ge and GaN, and no gate oxide or silicon nitride was checked.", "levels": "Passed in HSE06 and DD-r²SCAN, and missed in the other two. 55 of 57 were found, and missed by 0.13 eV on average (10% of the gap), and by up to 0.67. DD-r²SCAN's missed by 0.13, HISS's by 0.18 and r²SCAN's by 0.28. Differences within a host missed by 0.14 eV, which is 90% of their mean size, though those over 0.2 eV had the right sign in 93% of pairs. The only three in oxides (Ga₂O₃ and ZnO) were all about 0.4 eV too shallow (34 to 71% of their depth). HSE06's gaps of GaN and AlN are 8% too narrow, and the other hybrids' 5 to 16% too wide. Oxides' gaps may be further off.", "relaxation_energies": "Missed. 20 were too large by 0.17 eV on average (53% of the measured mean), as an offset and not a factor, and the other hybrids' were larger still. In GaN about 0.07 eV of that comes from how the measured ones are defined. Changes within a host were good to 28%, and those over 0.1 eV had the right sign in 96% of pairs. Ten phonon energies were 37% too low, largely as they leave out the ions beyond the cell.", "light": "Missed. All 16 energies were too low, by 0.45 eV on average (17%; DD-r²SCAN's missed by 12% and HISS's by 11%) and by up to 1.3 in ZnO, though changes over 0.2 eV within a host all had the right sign. Ten widths in GaN were within 11% on average, but their order was unreliable.", "cross_sections": "Missed badly. 30 of 44 got a value. The 16 that release under three times their relaxation energy were off by a median factor of 10, and by up to 10⁵. The other 14 were off by a median factor of about 6,000, and by up to 10¹⁰ or more, nearly all too low, as were all 7 at attractive centres.", "barriers": "Missed. The cross-sections' own had a value for only 11, which missed by 0.02 eV on average, or as much as their size. Of the 16 classical barriers on the curves, 8 were under 0.1 eV, and the rest were 0.12 to 2.3 eV. So a high barrier or a small cross-section here doesn't show that the real capture is slow."}, "known_error": "A random sample, of 69 levels of 25 defects, was repeated in HSE06 in a cell about twice as large, at one k-point. In gaps over 2 eV the levels moved by 0.3% of the gap on average, the relaxation energies by 1.5% of their mean and the barriers by 5% of theirs. In narrower gaps those were 1.3%, 7% and 27%, the last mostly in a few cases. Cross-sections typically moved under twofold, but at worst by over 10⁵ (in Ge). By the later, fuller set of those repeats, about one in nine distances between the minima, and one in seven Huang–Rhys factors, moved by 10% or more. Searching 26 crossings in all coordinates changed their barriers by about 20% of their mean, and lowered 5 by over 0.1 eV. In a small cell, VASP's HSE06 repeated 172 sums of the two relaxation energies to 0.3% of their mean in the wider gaps, and to 0.5% in the narrower. In one more it ended in another electronic state, and was 55% higher. A barrier that rests on an extended curve is rough. Searching 61 defects again, with three times the random moves, found a lower state at 7 of their 183 stable charges (4%).", "definitions": "Q is the mass-weighted distance along the straight line from the higher charge's minimum (x = 0) to the lower's (x = 1). A charge's relaxation energy is its energy at the other's structure above its own minimum. Its phonon energy is from the cell's curvature along Q about that minimum, and its Huang–Rhys factor counts the phonons in its relaxation. A barrier on the curves is the least classical energy at which the two states meet, with the carrier at its band's edge. Tunnelling or a crossing off the line can make a real activation energy far lower, and a repulsive centre's field adds to it. Marcus's is (released − λ)²/4λ, for the mean relaxation energy λ, where the two are within twofold. A capture is inverted if it releases more than the final charge's relaxation energy. Light's energies are vertical ones, between the level and that band's edge. They're given where they lie in the gap and both charges keep the carrier on the defect, and don't show that it glows. A width is at half height, for a Gaussian. It takes one vibration along the line for all those in the cell, and so is narrower than they would give wherever soft and stiff ones both take part. A cross-section is for direct capture by many phonons alone, into one final structure, and is the coefficient over √(3kT/m), with the density-of-states mass. It leaves out capture through excited or hydrogen-like states, other vibrations, Auger capture and light, so a real one can be far larger. The carrier is taken to be in its band, though many oxides trap holes by themselves. A host's atom between the sites, with an empty site beside it, has sometimes just swung aside by about 1 Å, with its bonds whole. A small v is a vacancy.", "notes_with_values_in_HSE06_unless_they_name_another_method": ["Some of these results are doubtful; see the notes after them."], "band_gap_eV": {"HSE06": 1.14, "DD-r²SCAN": 1.15, "HISS": 1.42, "r²SCAN": 0.77}, "level_above_valence_band_eV": {"HSE06": 1.01, "DD-r²SCAN": 0.93, "HISS": 1.29, "r²SCAN": 0.66}, "distance_between_the_minima_u½Å": {"HSE06": 0.88, "DD-r²SCAN": 0.92, "HISS": 0.83, "r²SCAN": 0.86}, "longest_move_of_an_atom_Å": {"HSE06": 0.08, "DD-r²SCAN": 0.08, "HISS": 0.07, "r²SCAN": 0.08}, "states": [{"charge": 1, "net_spin_μB": 0, "structure_in_HSE06": "One Se lies between the sites, with 3 Si at 2.41 Å. One Bi lies on a 4-fold site of Si, with 3 Si at 2.62 Å and 1 Se at 3.24 Å. A 4-fold site of Si is empty, 1.13 Å from the Se and 2.10 Å from the Bi. Those two atoms are 3.24 Å apart.", "relaxation_energy_eV": {"HSE06": 0.05, "DD-r²SCAN": 0.05, "HISS": 0.05, "r²SCAN": 0.04}, "phonon_energy_meV": {"HSE06": 22, "DD-r²SCAN": 23, "HISS": 24, "r²SCAN": 22}, "Huang_Rhys_factor": {"HSE06": 2.1, "DD-r²SCAN": 2.3, "HISS": 2.0, "r²SCAN": 1.9}}, {"charge": 0, "net_spin_μB": 1, "structure_in_HSE06": "One Se lies between the sites, with 3 Si at 2.44 Å and 1 Bi at 3.16 Å. One Bi lies on a 4-fold site of Si, with 3 Si at 2.63 Å and 1 Se at 3.16 Å. A 4-fold site of Si is empty, 1.05 Å from the Se and 2.11 Å from the Bi. Those two atoms are 3.16 Å apart.", "relaxation_energy_eV": {"HSE06": 0.04, "DD-r²SCAN": 0.05, "HISS": 0.04, "r²SCAN": 0.04}, "phonon_energy_meV": {"HSE06": 22, "DD-r²SCAN": 22, "HISS": 23, "r²SCAN": 21}, "Huang_Rhys_factor": {"HSE06": 1.9, "DD-r²SCAN": 2.2, "HISS": 1.8, "r²SCAN": 1.8}}], "electron_capture": {"reaction": "Bi_Si–Se_Si(+1) + e⁻ → Bi_Si–Se_Si(0)", "centre": "attractive", "energy_released_eV": {"HSE06": 0.13, "DD-r²SCAN": 0.22, "HISS": 0.13, "r²SCAN": 0.12}, "barrier_rests_on_an_extended_curve_in": "HSE06, DD-r²SCAN, HISS and r²SCAN", "barrier_on_the_curves_eV": {"HSE06": 0.05, "DD-r²SCAN": 0.16, "HISS": 0.05, "r²SCAN": 0.05}, "Marcus's_barrier_eV": {"HSE06": 0.04, "DD-r²SCAN": 0.14, "HISS": 0.04, "r²SCAN": 0.04}, "emitted_light_eV": {"HSE06": 0.09, "DD-r²SCAN": 0.17, "HISS": 0.08, "r²SCAN": 0.08}, "its_width_at_0_K_eV": {"HSE06": 0.07, "DD-r²SCAN": 0.07, "r²SCAN": 0.06}, "absorbed_light_that_frees_the_carrier_eV": {"HSE06": 0.18, "DD-r²SCAN": 0.27, "HISS": 0.17, "r²SCAN": 0.16}, "doubts_on_the_cross_section": "In HSE06 the capture releases over three times its relaxation energy, where one vibration gives far too little, and other routes usually take over.", "direct_multiphonon_cross_section_at_300_K_cm²": {"HSE06": 2.7e-14, "DD-r²SCAN": 3.5e-15, "HISS": 2.4e-14, "r²SCAN": 3.1e-14}, "its_range_among_the_hybrids_in_decades": 0.9, "in_HSE06": {"coupling_eV_per_u½Å": 0.039, "coupling_taken_at": "Bi_Si–Se_Si(+1)", "Sommerfeld_factor_at_300_K": 7.4, "coefficient_at_300_K_cm³_per_s": 5.6e-07, "cross_section_cm²": {"150 K": 2.8e-14, "450 K": 2.5e-14}, "its_activation_energy_near_300_K_eV": 0.0}}, "hole_capture": {"reaction": "Bi_Si–Se_Si(0) + h⁺ → Bi_Si–Se_Si(+1)", "centre": "neutral", "energy_released_eV": {"HSE06": 1.01, "DD-r²SCAN": 0.93, "HISS": 1.29, "r²SCAN": 0.66}, "barrier_rests_on_an_extended_curve_in": "HSE06, DD-r²SCAN, HISS and r²SCAN", "barrier_on_the_curves_eV": {"HSE06": "over 2.5", "DD-r²SCAN": "over 2.5", "HISS": "over 2.5", "r²SCAN": "1.9 to over 2.5, by where the extension begins"}, "Marcus's_barrier_eV": {"HSE06": "over 2.5", "DD-r²SCAN": "over 2.5", "HISS": "over 2.5", "r²SCAN": 2.41}, "emitted_light_eV": {"HSE06": 0.96, "DD-r²SCAN": 0.88, "HISS": 1.24, "r²SCAN": 0.62}, "its_width_at_0_K_eV": {"HSE06": 0.08, "DD-r²SCAN": 0.08, "HISS": 0.08, "r²SCAN": 0.07}, "absorbed_light_that_frees_the_carrier_eV": {"HSE06": 1.05, "DD-r²SCAN": 0.98, "HISS": 1.33, "r²SCAN": 0.7}, "doubts_on_the_cross_section": "In HSE06 the capture releases over three times its relaxation energy, where one vibration gives far too little, and other routes usually take over.", "direct_multiphonon_cross_section_at_300_K_cm²": {"HSE06": "under 1e-24", "DD-r²SCAN": "under 1e-24", "HISS": "under 1e-24"}, "in_HSE06": {"coupling_eV_per_u½Å": 0.003, "coupling_taken_at": "Bi_Si–Se_Si(+1)", "Sommerfeld_factor_at_300_K": 1.0}}, "agreement_between_methods": {"the_level_lies": {"in the gap's upper half": "HSE06, DD-r²SCAN, HISS and r²SCAN"}, "the_lower_barrier_on_the_curves_is": {"the electron's": "HSE06, DD-r²SCAN and HISS"}, "the_electron's_capture_is": {"inverted": "HSE06, DD-r²SCAN, HISS and r²SCAN"}, "the_hole's_capture_is": {"inverted": "HSE06, DD-r²SCAN, HISS and r²SCAN"}, "range_of_λ_among_the_hybrids_as_percent_of_its_mean": 12}, "atoms_in_HSE06": {"orbital_that_takes_the_carrier": "By Löwdin's projections at x = 0.5 and one k-point, which can make like atoms differ, it has 12% on Si3 (mostly p), 12% on Si1 (mostly p), 10% on Si2 (mostly p) and 8% on Se1 (mostly s), and 21% on the half of the atoms that is furthest from the defect.", "bonds_and_near_distances_that_change_most_Å_from_+1_to_0": ["Se1–Bi1 3.236 → 3.160", "Si3–Se1 2.405 → 2.437", "Si2–Se1 2.405 → 2.436", "Si1–Se1 2.405 → 2.435", "Si3–Si7 2.357 → 2.341", "Si3–Si8 2.357 → 2.341"], "columns": "atom | place at x = 0, in Å from the defect's middle | move to x = 1, in Å | moments at x = 0 and 1, in μB", "nearest_atoms": ["Se1 | 0.84 -0.84 -0.84 | -0.05 0.05 0.05 | 0.00 0.05", "Bi1 | -1.03 1.03 1.03 | 0.00 0.00 0.00 | 0.00 0.01", "Si1 | -1.24 -1.69 -1.69 | -0.03 -0.02 -0.02 | 0.00 0.10", "Si2 | 1.69 -1.69 1.24 | 0.02 -0.02 0.03 | 0.00 0.10", "Si3 | 1.69 1.25 -1.69 | 0.02 0.03 -0.02 | 0.00 0.10", "Si4 | -2.66 -0.23 2.66 | 0.00 -0.01 0.00 | 0.00 0.00", "Si5 | 0.23 2.66 2.66 | 0.01 0.00 0.00 | 0.00 0.00", "Si6 | -2.66 2.66 -0.23 | 0.00 0.00 -0.01 | 0.00 0.00", "Si7 | 0.14 2.54 -2.91 | 0.01 0.00 0.00 | 0.00 0.02", "Si8 | 2.91 2.54 -0.14 | 0.00 0.00 -0.01 | 0.00 0.02"]}, "curves_in_HSE06": {"columns": "x | Q in u½Å | the cell's energy in eV above its own minimum, of Bi_Si–Se_Si(+1) | of Bi_Si–Se_Si(0). Brackets mark a point that the curve leaves out, as one charge's electrons are changing their state there or before it, and a dash one that wasn't obtained.", "points": ["-7.68 | -6.76 | 2.586 | –", "-5.56 | -4.90 | 1.391 | –", "-3.61 | -3.18 | 0.595 | (0.782)", "-1.73 | -1.52 | 0.139 | (0.289)", "0.00 | 0.00 | 0.000 | 0.041", "0.25 | 0.22 | 0.003 | 0.024", "0.50 | 0.44 | 0.012 | 0.011", "0.75 | 0.66 | 0.026 | 0.003", "1.00 | 0.88 | 0.047 | 0.000", "2.81 | 2.48 | 0.373 | 0.150", "4.59 | 4.05 | 0.998 | 0.610", "6.40 | 5.64 | (1.853) | 1.385", "8.50 | 7.49 | – | 2.414"]}, "host_crystal": {"primitive_cell_Å": ["0.0000 2.7221 -2.7221", "-2.7221 -2.7221 0.0000", "0.0000 2.7221 2.7221"], "supercell_matrix": [[-3, -6, -3], [-3, 0, 3], [-3, 0, -3]], "nearest_image_Å": 16.3, "means_over_directions_in_HSE06": {"optical_permittivity": 11.22, "static_permittivity": 11.2}, "masses_of_one_band_and_valley_in_HSE06": {"electron": {"density_of_states": 0.32, "harmonic_mean": 0.26}, "hole": {"density_of_states": 0.57, "harmonic_mean": 0.22}}}, "notes_on_the_results": {"notes_with_values_in_HSE06_unless_they_name_another_method": ["In Bi_Si–Se_Si(+1), Se has left its site.", "In Bi_Si–Se_Si(0), Se has left its site.", "In r²SCAN the range of the hole's barrier includes an extension from a point at which two orbitals seem to mix, which tends to be too high."]}, "run_times": ["HSE06 relaxation and search for lower electronic states in our DFT code, 3 runs (216 atoms): 29 to 41 s each on one H100.", "HSE06 in our DFT code: both charges' relaxations, the points of both curves, and the searches for lower electronic states (216 atoms): 290 s on one H100.", "HSE06 relaxation of the perfect supercell, and band edges in the primitive cell, in our DFT code (216 atoms): 23 s on one H200.", "HSE06 electron–phonon couplings with the band edges in our DFT code (216 atoms): 264 s on one H100.", "DD-r²SCAN in our DFT code: both charges' relaxations, the points of both curves, and the searches for lower electronic states (216 atoms): 658 s on one H100.", "DD-r²SCAN relaxation of the perfect supercell, and band edges in the primitive cell, in our DFT code (216 atoms): 22 s on one H200.", "HISS in our DFT code: both charges' relaxations, the points of both curves, and the searches for lower electronic states (216 atoms): 332 s on one H100.", "HISS relaxation of the perfect supercell, and band edges in the primitive cell, in our DFT code (216 atoms): 29 s on one H100.", "r²SCAN in our DFT code: both charges' relaxations, the points of both curves, and the searches for lower electronic states (216 atoms): 3,659 s on 32 vCPUs (AMD EPYC 9755).", "r²SCAN relaxation of the perfect supercell, and band edges in the primitive cell, in our DFT code (216 atoms): 46 s on 32 vCPUs (AMD EPYC)."]}